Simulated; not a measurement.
{"formula": "Mg2CrB6", "space_group": "Pbam", "property": "altermagnetism and spin splitting", "method": {"name": "r²SCAN", "program": "dft", "known_error": "Its classing of a given order agreed with a second analysis for all 137 antiferromagnets in our tests, so it is as sure as the calculated order and structure."}, "notes": ["The remaining notes are on the crystal's structure and ground state.", "r²SCAN can give a metal moments that are too large, or that the real one lacks, and can choose the wrong order."], "structure": {"cell": {"a": 8.873, "b": 11.083, "c": 3.368}, "sites": [["Mg", "4g", 0.0552, 0.1277, 0], ["Mg", "4g", 0.1757, 0.4137, 0], ["Cr", "4g", 0.1425, 0.6807, 0], ["B", "4h", 0.0193, 0.2889, 0.5], ["B", "4h", 0.0544, 0.5651, 0.5], ["B", "4h", 0.0945, 0.9741, 0.5], ["B", "4h", 0.1297, 0.8186, 0.5], ["B", "4h", 0.204, 0.2385, 0.5], ["B", "4h", 0.2447, 0.0794, 0.5]], "relaxed_in": "r²SCAN", "starting_structure": "a calculated one from the Open Quantum Materials Database"}, "values": {"is_altermagnet": false, "largest_spin_moment_within_a_sphere_μB": 2.11, "best_other_order_less_best_altermagnet_meV_per_magnetic_atom": -120}, "ground_state": {"method": "r²SCAN", "program": "dft", "energy_above_hull_meV_per_atom": 0, "magnetic_order": "antiferromagnetic"}, "notes_on_the_results": {"notes": ["In the calculated order, spins are opposed in all of the Cr–Cr pairs at 3.37 Å and in all at 4.70 Å. The real crystal's pattern can be another.", "It isn't an altermagnet, since a translation takes one spin's atoms to the other's, which makes the two spins' bands the same at every k-point. Of the orders that were searched, the best altermagnet lies 120 meV per Cr higher. That compares the best order of each sort on the structure and k-points of the search's rougher runs, and so leaves out what each gains by relaxing."]}}